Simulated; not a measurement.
{"title": "Co-reactant's ligand exchange, on β-Si₃N₄(0001) with 6.0 NH₂ and 6.0 NH per nm²: first AlMe₃ monomer binds at N–H and loses Me as CH₄; and in this step N₂H₄ replaces the grafted group's Me with NHNH₂, releasing CH₄", "sort": "co-reactant's ligand exchange", "process": "Steps of this sort occur in a co-reactant's half-cycle of atomic layer deposition. These molecules and this surface are one of many combinations that were calculated for comparison, and need not be a working process.", "equation": "N–AlMe₂* + N₂H₄ → N–AlMe(NHNH₂)* + CH₄", "notation": "A star marks what is bound to the surface. The atoms before a grafted atom count the surface's hydrogens that its ligands have taken, and it may be bonded to more. Me is methyl.", "surface": "β-Si₃N₄(0001) with 6.0 NH₂ and 6.0 NH per nm², carrying the product of N–H* + AlMe₃ → N–AlMe₂* + CH₄. Its Al atom is bonded to one N and two NH₂ of the face's own", "molecules": ["AlMe₃, trimethylaluminium (TMA)", "N₂H₄, hydrazine", "CH₄, methane"], "series": [{"series": "on several surfaces: first AlMe₃ monomer binds at X–H and loses Me as CH₄; and in this step N₂H₄ replaces the grafted group's Me with NHNH₂, releasing CH₄", "what_changes": "the surface", "here": "β-Si₃N₄(0001) with 6.0 NH₂ and 6.0 NH per nm²"}, {"series": "on β-Si₃N₄(0001) with 6.0 NH₂ and 6.0 NH per nm²: first MMe₃ binds at N–H and loses Me as CH₄; and in this step N₂H₄ replaces the grafted group's Me with NHNH₂, releasing CH₄", "what_changes": "the central atom M", "here": "Al"}, {"series": "on β-Si₃N₄(0001) with 6.0 NH₂ and 6.0 NH per nm²: first AlL₃ binds at N–H and loses L as HL; and in this step N₂H₄ replaces the grafted group's L with NHNH₂, releasing HL", "what_changes": "the ligand L", "here": "Me"}, {"series": "on β-Si₃N₄(0001) with 6.0 NH₂ and 6.0 NH per nm²: first a precursor of Al binds at N–H and loses Me as CH₄; and in this step N₂H₄ replaces the grafted group's Me with NHNH₂, releasing CH₄", "what_changes": "the rest of the precursor", "here": "AlMe₃ monomer"}, {"series": "on β-Si₃N₄(0001) with 6.0 NH₂ and 6.0 NH per nm²: first AlMe₃ monomer binds at N–H and loses Me as CH₄; and in this step HY replaces the grafted group's Me with Y, releasing CH₄", "what_changes": "the molecule HY", "here": "N₂H₄"}], "method": {"slab": "The slab was cut from the bulk crystal, with five atomic planes. Its lowest layers are held at the bulk's places, and their cut bonds are capped with H. Its top was annealed with the learned potential PET-MAD-S 1.6, and r²SCAN+rVV10 then chose among several forms. The cell has r²SCAN+rVV10's own lattice constants. The crystal's own narrow channels run straight through the slab, to its held back. For this record DFT relaxed all but the 60 held atoms of the slab's 167 (AlSi₄₅C₂H₅₀N₆₉), in a periodic cell of 13.16 by 13.16 Å at 120° (1.50 nm²) that is 25 Å high. Any DFT that went into making the slab beforehand, as for its lattice constants, was done in our DFT code, another plane-wave PAW code.", "dft": "Plane-wave PAW DFT in VASP 6.6.1, with a cutoff of 500 eV, the Γ point alone, Gaussian smearing of 0.01 eV and a dipole correction. Each gas is one molecule in a box, at the same cutoff. The PAW datasets are VASP's Al, C_GW_new, H_GW, N_GW_new and Si, whose projectors are applied in real space on slabs. Structures were converged on r²SCAN+rVV10's own forces, to 0.03 eV/Å unless a doubt says otherwise, by our optimiser, in which a learned potential only chooses the next point. Each energy is then a single point from a fresh start, with its total moment held at a whole number. Where a closed shell on a slab had orbitals that polarise easily, or a narrow gap, a start with opposed moments was tried too, and a triplet if that won, if the gap was narrow or, in r²SCAN+rVV10, if one atom had filled and empty levels close together. A molecule with a small gap was tried at other total moments. Other methods began from r²SCAN+rVV10's moments, and on a slab kept an open shell's total. The lowest state is given, and that search can miss a lower one. The values in HSE06-D3(BJ), rev-vdW-DF2 and RPBE are such single points on r²SCAN+rVV10's structures, and not those methods' own minima or saddles. RPBE has no dispersion term, so can put a state that dispersion binds, as it does a large adsorbed molecule, far too high. Short launches in RPBE start each run, seed its spins, and print the charges of r²SCAN+rVV10's orbitals, which they then hold still. Their energies and forces, of which VASP can warn, aren't used.", "search": "Paths were searched with the potential PET-MAD (PET-MAD-S 1.6, learned from r²SCAN without spin), with D3(BJ) added. From 7 choices of reacting atoms it relaxed 224 poses with the bonds half made, tried to climb from 32 of them to saddles, and drove the bonds from 20 other starts, and found 37 paths, repeats included. The choices were of these sorts: at the grafted Al, with the molecule's hydrogen going straight to the Me; at the grafted Al, with the molecule's proton passed on by an NH₂ bonded to one Si; at the grafted Al, with the molecule's proton passed on by an NH bonded to two Si; at the grafted Al, with the molecule's proton passed on by an NH₂ bonded to one Al and one Si. A second learned potential made 181 further searches for saddles and relaxed 200 poses of the adsorbed gas. The path that is given began as the second potential's proposal. 10 of the lowest paths were then tried in DFT. The record gives one that runs downhill from the gas if there is one, and otherwise the lowest, preferring those without side reactions. Each saddle has a negative curvature in DFT, and was followed down on both sides. A lower path, or another reaction altogether, may exist. Any barrier between the gas and the path's start wasn't searched for in DFT.", "clusters": "A value “on a cluster” is the slab's in HSE06-D3(BJ), plus the named method's less HSE06-D3(BJ)'s on C2H22AlN5Si2, which is cut from each structure around the reacting atoms, with H on its 8 cut bonds. A gas is its own cluster. Those runs are PySCF's, all-electron and scalar-relativistic (X2C), with density fitting and no counterpoise correction. The functionals are in x2c-TZVPPall with added diffuse functions, and the VV10 and rVV10 terms are evaluated on densities that were converged without them. CCSD(T) is on restricted Hartree–Fock orbitals in x2c-TZVPPall, with a frozen core, and without the empty natural orbitals that MP2 and HSE06 hardly fill. MP2 adds those orbitals and the step to x2c-QZVPPall with diffuse functions, without extrapolating. Whatever the cluster leaves out, such as most of a molecule's binding by dispersion, stays the hybrid's. As a test of the cut, the change from r²SCAN+rVV10 to HSE06-D3(BJ) in the barrier differs by 0.08 eV between cluster and slab, or 5% of that value. In six other cases, ωB97M-V's values on a cluster lay a mean 0.07 eV (6%) from its values on the whole slab in our DFT code, mostly binding more, and 0.19 eV (25%) for one adsorption.", "zero_point_terms": "They are harmonic, from the vibrations of 13 atoms at and around the reacting bonds, with all the others held. Each is for r²SCAN+rVV10's own states, and needn't suit a method whose value is between others. None is given for a value whose free molecule isn't wholly among those atoms. DFT's are from central differences of 0.03 Å, which soften the turning of an X–H, so that a free H₂'s or HF's reads up to about 200i cm⁻¹. "}, "known_errors": ["This sort of step missed our check against measurements. Against 4 measured apparent activation energies, of silanes with silica's OH and of water with Al–CH₃, with zero-point terms added, r²SCAN+rVV10 was off by 0.27 eV on average (31% of their mean size), and too low in 2. On the same structures the error was 0.26 eV (30%) in HSE06-D3(BJ), 0.28 eV (33%) in rev-vdW-DF2, 0.48 eV (56%) in RPBE. Of 5 differences over 0.3 eV between those cases, r²SCAN+rVV10 had the right sign in 3, and was off by 0.45 eV (55%) on average. One reference was measured in supercritical CO₂, and one is our slope through two measured rates. No barrier of a metal precursor, or on a nitride, was checked. As a rough test of energies, one molecule's ligand exchanges in r²SCAN+rVV10 released this share of a whole cycle's measured heat, which includes the film's condensation: 72% for Al₂O₃. These checks, and any counts of repeated searches, are from calculations in our DFT code, another code. On our DFT code's structures for 81 cases, VASP's barriers and energies differed from that code's by a mean 0.016 eV in r²SCAN+rVV10 (1.4% of their mean size), by 0.009 eV or less in HSE06-D3(BJ) and RPBE (under 1%), and by 0.031 eV in rev-vdW-DF2 (3%). In the 38 quickest of 64 cases that were repeated whole, r²SCAN+rVV10's values differed by a median 0.013 eV (1%). But three of those searches ended with another path or site, and had values up to fourfold, or 1.5 eV, apart.", "In 97 random steps of this kind, searched with one potential, a second search with twice the tries found a path more than 0.1 eV lower, or one with no barrier, in 16, where barriers averaged 0.9 eV. Three slower ones hadn't ended, and neither search can find a mechanism that wasn't among its routes.", "In our DFT code, a finer k-mesh moved barriers and reaction energies by under 0.01 eV on average (under 1%), and by 0.17 eV at most.", "Energies are electronic ones, extrapolated to no smearing, with no zero-point, thermal or entropy terms and no spin–orbit coupling. They hold for this slab and coverage, and the slab's size wasn't varied for this case."], "doubts": ["Some of these results are doubtful; see the notes after them."], "reacting_bonds": {"site_and_mechanism": "at the grafted Al, with the molecule's hydrogen going straight to the Me", "bonds_to_form": ["H170–C164", "Al159–N168"], "bonds_to_break": ["N168–H170", "Al159–C164"]}, "outcome": "One saddle was found on the path.", "values": [{"quantity": "barrier", "definition": "The energy of the saddle less that of the adsorbed complex. The path itself starts 1.00 eV above the latter, and no barrier between those two was calculated.", "eV": {"r²SCAN+rVV10": 1.51, "CCSD(T) on a cluster": 1.57, "HSE06-D3(BJ)": 1.5, "rev-vdW-DF2": 1.4, "RPBE": 1.6, "ωB97M-V on a cluster": 1.54}, "agreement": "The slab's 3 methods with dispersion span 0.11 eV, or 7% of r²SCAN+rVV10's value.", "zero_point_term_to_add_eV": {"r²SCAN+rVV10": -0.08}}, {"quantity": "saddle's energy from the gas", "definition": "The energy of the saddle less that of the reactants apart. It's negative where the saddle lies below the gas's level.", "eV": {"r²SCAN+rVV10": 0.93, "CCSD(T) on a cluster": 1.07, "HSE06-D3(BJ)": 0.98, "rev-vdW-DF2": 0.92, "RPBE": 1.55, "ωB97M-V on a cluster": 1.03}, "agreement": "The slab's 3 methods with dispersion agree on the sign, and span 0.06 eV, or 6% of r²SCAN+rVV10's value. RPBE, without dispersion, has the same sign as r²SCAN+rVV10."}, {"quantity": "reverse barrier", "definition": "The energy of the saddle less that of the path's end.", "eV": {"r²SCAN+rVV10": 1.8, "CCSD(T) on a cluster": 1.91, "HSE06-D3(BJ)": 1.75, "rev-vdW-DF2": 1.74, "RPBE": 1.99, "ωB97M-V on a cluster": 1.84}, "agreement": "The slab's 3 methods with dispersion span 0.06 eV, or 3% of r²SCAN+rVV10's value.", "zero_point_term_to_add_eV": {"r²SCAN+rVV10": -0.02}}, {"quantity": "adsorption energy", "definition": "The energy of the adsorbed complex less that of the reactants apart. It's negative where the gas binds. The value includes a change of the surface's own, in which N133–Al159 parted. Only places near the reacting sites were searched.", "eV": {"r²SCAN+rVV10": -0.58, "CCSD(T) on a cluster": -0.5, "HSE06-D3(BJ)": -0.52, "rev-vdW-DF2": -0.48, "RPBE": -0.05, "ωB97M-V on a cluster": -0.51}, "agreement": "The slab's 3 methods with dispersion agree on the sign, and span 0.10 eV, or 17% of r²SCAN+rVV10's value. RPBE, without dispersion, has the same sign as r²SCAN+rVV10."}, {"quantity": "reaction energy", "definition": "The energy of the products apart less that of the reactants apart. It's negative where the step releases energy. The surface after was relaxed from this path's end, and may not be in its lowest form.", "eV": {"r²SCAN+rVV10": -0.7, "CCSD(T) on a cluster": -0.67, "HSE06-D3(BJ)": -0.58, "rev-vdW-DF2": -0.66, "RPBE": -0.49, "ωB97M-V on a cluster": -0.63}, "agreement": "The slab's 3 methods with dispersion agree on the sign, and span 0.12 eV, or 17% of r²SCAN+rVV10's value. RPBE, without dispersion, has the same sign as r²SCAN+rVV10."}, {"quantity": "reaction energy to the lowest product found", "definition": "The same equation's energy, to the lowest product of a separate search over sites and conformers, which a learned potential proposed and DFT relaxed. No path to that product was calculated. This case's series take this value. Its route or site, before it relaxed: at the grafted Al, with the molecule's proton passed on by an NH bonded to two Si. In it N104 is bonded to H170, Si68 and Si91; Al159 is bonded to N101, N168, C164, N152 and N133; N168 is bonded to H171, N169 and Al159; H170 is bonded to N104.", "eV": {"r²SCAN+rVV10": -1.58, "HSE06-D3(BJ)": -1.45, "rev-vdW-DF2": -1.51, "RPBE": -1.25}, "agreement": "The slab's 3 methods with dispersion agree on the sign, and span 0.13 eV, or 8% of r²SCAN+rVV10's value. RPBE, without dispersion, has the same sign as r²SCAN+rVV10."}, {"quantity": "reaction energy before anything leaves", "definition": "The energy of the path's end less that of the reactants apart.", "eV": {"r²SCAN+rVV10": -0.87, "CCSD(T) on a cluster": -0.84, "HSE06-D3(BJ)": -0.77, "rev-vdW-DF2": -0.82, "RPBE": -0.44, "ωB97M-V on a cluster": -0.8}, "agreement": "The slab's 3 methods with dispersion agree on the sign, and span 0.10 eV, or 11% of r²SCAN+rVV10's value. RPBE, without dispersion, has the same sign as r²SCAN+rVV10."}, {"quantity": "desorption energy of what leaves", "definition": "The energy of the products apart less that of the path's end. It includes the surface's relaxation afterwards, and no barrier to it was searched for.", "eV": {"r²SCAN+rVV10": 0.17, "CCSD(T) on a cluster": 0.17, "HSE06-D3(BJ)": 0.18, "rev-vdW-DF2": 0.16, "RPBE": -0.06, "ωB97M-V on a cluster": 0.17}, "agreement": "The slab's 3 methods with dispersion agree on the sign, and span 0.02 eV, or 12% of r²SCAN+rVV10's value. RPBE, without dispersion, has the opposite sign to r²SCAN+rVV10.", "zero_point_term_to_add_eV": {"r²SCAN+rVV10": -0.03}}], "rate_constants": {"about": "log₁₀ of rates in s⁻¹ over one saddle at one site, by harmonic transition-state theory. Each takes its method's energies, and r²SCAN+rVV10's quantum vibrations of the atoms that the zero-point terms cover, with those under 50 cm⁻¹ raised to that. The spread is that of the methods with dispersion. It isn't the whole error, since tunnelling, other paths, anharmonic motion and the other atoms' entropy are left out. None is given where a barrier is too low for the theory, or from a molecule that the method binds by under 3kT. They haven't been checked against measurements, and aren't rates of growth or etching.", "tables": [{"of": "From the adsorbed complex over the saddle. The molecule can desorb instead, so this doesn't rank gases by how readily they react.", "rates": [{"celsius": 100, "log10_per_second": {"r²SCAN+rVV10": -6.4, "CCSD(T) on a cluster": -7.3, "HSE06-D3(BJ)": -6.4, "rev-vdW-DF2": -4.9, "RPBE": null, "ωB97M-V on a cluster": -6.9}, "spread_in_decades": 2.4}, {"celsius": 200, "log10_per_second": {"r²SCAN+rVV10": -2.2, "CCSD(T) on a cluster": -2.9, "HSE06-D3(BJ)": -2.2, "rev-vdW-DF2": -1.1, "RPBE": null, "ωB97M-V on a cluster": -2.6}, "spread_in_decades": 1.8}, {"celsius": 300, "log10_per_second": {"r²SCAN+rVV10": 0.5, "CCSD(T) on a cluster": -0.1, "HSE06-D3(BJ)": 0.5, "rev-vdW-DF2": 1.4, "RPBE": null, "ωB97M-V on a cluster": 0.2}, "spread_in_decades": 1.5}, {"celsius": 400, "log10_per_second": {"r²SCAN+rVV10": 2.4, "CCSD(T) on a cluster": 1.9, "HSE06-D3(BJ)": 2.4, "rev-vdW-DF2": 3.2, "RPBE": null, "ωB97M-V on a cluster": 2.1}, "spread_in_decades": 1.3}]}, {"of": "Backwards from the path's end over the saddle. The molecule can desorb instead, so this doesn't rank gases by how readily they react.", "rates": [{"celsius": 100, "log10_per_second": {"r²SCAN+rVV10": -13.0, "CCSD(T) on a cluster": -14.4, "HSE06-D3(BJ)": -12.2, "rev-vdW-DF2": -12.1, "RPBE": null, "ωB97M-V on a cluster": -13.4}, "spread_in_decades": 2.3}, {"celsius": 200, "log10_per_second": {"r²SCAN+rVV10": -8.0, "CCSD(T) on a cluster": -9.1, "HSE06-D3(BJ)": -7.4, "rev-vdW-DF2": -7.3, "RPBE": null, "ωB97M-V on a cluster": -8.3}, "spread_in_decades": 1.8}, {"celsius": 300, "log10_per_second": {"r²SCAN+rVV10": null, "CCSD(T) on a cluster": -5.7, "HSE06-D3(BJ)": -4.2, "rev-vdW-DF2": null, "RPBE": null, "ωB97M-V on a cluster": null}}]}]}, "notes": ["HSE06-D3(BJ)'s exact exchange is on VASP's coarser grid (PRECFOCK = Fast). "], "states": {"about": "All of these are r²SCAN+rVV10's, unless a key names another method. An atom's number is its place in the cell, and a bonded neighbour is any atom within about 1.3 times the sum of the covalent radii, which at a saddle can be a mere contact. Energies count from the surface before the step, with any arriving gas far away. An imaginary wavenumber is from DFT's curvature along a direction that the optimiser's model gave, so its size is roughly a lower limit. Stiff vibrations are the harmonic ones above 1300 cm⁻¹, of the atoms around the reacting bonds alone. A slab's gap and edges are those of the whole thin slab at its k-points, surface states and underside included, so they aren't the material's own. Where a molecule has no bound empty level, its LUMO is a state of its box. The dipole is the whole cell's, and is positive where its positive end is on top. Bader's charges are from VASP's smooth valence density, in basins that critic2 found, and in tests lay up to 0.23 e from those of our DFT code (about 6% of Si's, and 10% of H's). ", "in_order": [{"state": "the surface before the step", "is": "a minimum", "lengths_Å": {"Al159–C164": 2.01}, "stiff_vibrations_per_cm": [1460, 1462, 2967, 3026, 3052], "bonded_neighbours_Å": {"Al159": "N101 1.90, N152 2.21, N133 2.30, C160 2.00, C164 2.01", "C164": "H165 1.10, H167 1.10, H166 1.10, Al159 2.01"}, "bader_charges_e": {"Al159": 2.36, "C164": -0.55}, "gap_eV": {"r²SCAN+rVV10": 3.81, "HSE06-D3(BJ)": 4.32}, "band_edges_from_the_vacuum_eV": {"r²SCAN+rVV10": {"highest_filled": -4.66, "lowest_empty": -0.85}, "HSE06-D3(BJ)": {"highest_filled": -5.25, "lowest_empty": -0.92}}, "dipole_e_Å": 0.4}, {"state": "the arriving gas", "is": "a molecule of N₂H₄", "lengths_Å": {"N168–H170": 1.02}, "stiff_vibrations_per_cm": [1319, 1669, 3424, 3526], "bonded_neighbours_Å": {"N168": "H171 1.01, H170 1.02, N169 1.43", "H170": "N168 1.02"}, "bader_charges_e": {"N168": -0.81, "H170": 0.4}, "homo_lumo_gap_eV": {"r²SCAN+rVV10": 5.76, "HSE06-D3(BJ)": 6.31}}, {"state": "the adsorbed complex", "is": "a minimum off the path, the lowest that was found with the gas whole, which may lie at another site", "energy_eV": -0.58, "lengths_Å": {"N168–H170": 1.02, "N168–H158": 2.09, "H171–N143": 2.28}, "bonded_neighbours_Å": {"N143": "H144 1.01, H149 1.02, Si90 1.74", "H158": "N152 1.03", "N168": "H170 1.02, H171 1.02, N169 1.44", "H170": "N168 1.02", "H171": "N168 1.02"}, "bader_charges_e": {"N143": -1.66, "H158": 0.48, "N168": -0.83, "H170": 0.4, "H171": 0.45, "sum over the atoms from the gas": 0.02}, "gap_eV": {"r²SCAN+rVV10": 3.58, "HSE06-D3(BJ)": 4.01}, "dipole_e_Å": 0.77, "other_bonds_since_the_reactants": "N133–Al159 parted"}, {"state": "the path's start", "is": "a minimum", "energy_eV": 0.43, "lengths_Å": {"H170–C164": 2.5, "Al159–N168": 2.16, "N168–H170": 1.02, "Al159–C164": 2.11}, "other_bonds_since_the_reactants": "N152–Al159 parted"}, {"state": "the saddle", "is": "a saddle", "energy_eV": 0.93, "lengths_Å": {"H170–C164": 1.93, "Al159–N168": 2.04, "N168–H170": 1.04, "Al159–C164": 2.95}, "angles_deg": {"N168–H170–C164": 142, "Al159–C164–H170": 53, "H170–N168–Al159": 95, "C164–Al159–N168": 66}, "stiff_vibrations_per_cm": [1434, 1451, 1635, 2896, 2982, 3029, 3133, 3333], "bonded_neighbours_Å": {"Al159": "N101 1.91, N168 2.04, N133 2.07, C160 1.98", "C164": "H165 1.10, H167 1.10, H166 1.11", "N168": "H171 1.03, H170 1.04, N169 1.45, Al159 2.04", "H170": "N168 1.04"}, "bader_charges_e": {"Al159": 2.36, "C164": -0.34, "N168": -1.08, "H170": 0.5}, "gap_eV": {"r²SCAN+rVV10": 3.01, "HSE06-D3(BJ)": 3.39}, "dipole_e_Å": 0.5, "other_bonds_since_the_reactants": "N152–Al159 parted"}, {"state": "the path's end", "is": "a minimum", "energy_eV": -0.87, "lengths_Å": {"H170–C164": 1.09, "Al159–N168": 1.87, "N168–H170": 3.03, "Al159–C164": 4.8}, "bonded_neighbours_Å": {"Al159": "N168 1.87, N101 1.91, N133 2.18, N152 2.28, C160 2.00", "C164": "H166 1.09, H167 1.09, H165 1.09, H170 1.09", "N168": "H171 1.02, N169 1.48, Al159 1.87", "H170": "C164 1.09"}, "bader_charges_e": {"Al159": 2.39, "C164": 0.02, "N168": -1.18, "H170": 0.04}, "gap_eV": {"r²SCAN+rVV10": 2.59, "HSE06-D3(BJ)": 3.22}, "dipole_e_Å": 0.35}, {"state": "the surface after the step", "is": "a minimum", "lengths_Å": {"Al159–N168": 1.86}, "stiff_vibrations_per_cm": [1462, 3424], "bonded_neighbours_Å": {"Al159": "N168 1.86, N101 1.90, N133 2.17, N152 2.31, C160 2.00", "N168": "H171 1.02, N169 1.48, Al159 1.86"}, "bader_charges_e": {"Al159": 2.38, "N168": -1.19}, "gap_eV": {"r²SCAN+rVV10": 2.58, "HSE06-D3(BJ)": 3.22}, "band_edges_from_the_vacuum_eV": {"r²SCAN+rVV10": {"highest_filled": -3.46, "lowest_empty": -0.87}, "HSE06-D3(BJ)": {"highest_filled": -4.14, "lowest_empty": -0.92}}, "dipole_e_Å": 0.35}, {"state": "the leaving gas", "is": "a molecule of CH₄", "lengths_Å": {"H170–C164": 1.09}, "bonded_neighbours_Å": {"C164": "H166 1.09, H165 1.09, H167 1.09, H170 1.09", "H170": "C164 1.09"}, "bader_charges_e": {"C164": 0.0, "H170": -0.01}, "homo_lumo_gap_eV": {"r²SCAN+rVV10": 9.67, "HSE06-D3(BJ)": 10.15}}]}, "structures": {"about": "Positions in Å of the reacting groups and the atoms that hold them, with the vacuum along +z. The slab is periodic in its plane, so two bonded atoms may be printed a cell apart. The minima and saddles are r²SCAN+rVV10's.", "the path's start": "N101 4.54 10.05 13.15; N133 2.11 8.98 14.35; N152 6.86 8.76 14.43; Al159 4.10 9.55 15.06; C160 4.10 7.85 16.13; C164 5.56 10.50 16.26; H165 6.32 11.15 15.82; H166 5.09 11.13 17.03; H167 6.11 9.74 16.83; N168 2.74 10.91 16.05; N169 1.73 10.30 16.88; H170 3.32 11.58 16.54; H171 2.27 11.43 15.30; H172 1.34 11.00 17.52; H173 2.19 9.60 17.45", "the saddle": "N101 4.54 10.06 13.10; N133 2.14 8.94 14.34; N152 6.78 8.85 14.44; Al159 4.12 9.34 14.81; C160 4.39 7.81 16.04; C164 6.09 10.86 16.40; H165 6.99 11.29 15.93; H166 5.76 11.65 17.09; H167 6.46 10.04 17.04; N168 3.29 10.65 16.13; N169 2.18 10.16 16.93; H170 4.17 10.85 16.64; H171 3.04 11.53 15.66; H172 2.04 10.80 17.71; H173 2.50 9.28 17.33", "the path's end": "N101 4.58 10.06 13.01; N133 2.25 9.01 14.41; N152 6.69 9.09 14.46; Al159 4.42 9.12 14.66; C160 4.59 7.45 15.74; C164 8.27 10.34 17.26; H165 8.86 10.38 16.34; H166 8.62 11.10 17.95; H167 8.39 9.36 17.72; N168 4.34 10.31 16.10; N169 3.18 9.99 16.97; H170 7.21 10.51 17.04; H171 4.17 11.26 15.80; H172 3.25 10.60 17.78; H173 3.36 9.07 17.35"}, "notes_on_the_results": {"doubts": ["The path's start lies 1.00 eV above the adsorbed complex. No path up to it was converged, so a higher saddle may lie there. Or a much easier way may start from that complex.", "Another proposed path, which might be lower, came to nothing in DFT. It reacted in another way first."]}, "run_times": ["search for the lowest product with the learned potential PET-MAD and D3(BJ), 2 runs (172 to 173 atoms): 798 to 803 s each on 16 vCPUs (AMD EPYC, Intel Xeon).", "first guesses at the step's saddles with the learned potential PET-MAD and D3(BJ), 2 runs (172 to 173 atoms): 481 to 642 s each on 16 vCPUs (Intel Xeon).", "relaxations with a learned potential, and not DFT, 3 runs (167 to 173 atoms): 61 to 65 s each on one shared H100.", "checks of the proposed structures with the learned potential PET-MAD and D3(BJ), 3 runs (172 to 173 atoms): 66 to 468 s each on 8 vCPUs (AMD EPYC, Intel Xeon).", "search for the step's paths with the learned potential PET-MAD and D3(BJ) (173 atoms): 12,535 s on 16 vCPUs (AMD EPYC).", "searches for saddles and their ends with a learned potential, and not DFT, 3 runs (173 atoms): 65 to 548 s each on one shared H100.", "single points of a molecule or a capped cluster in HSE06-D3(BJ), ωB97M-V, r²SCAN+rVV10, in a triple-zeta basis, in PySCF, 7 runs (5 to 32 atoms): 11 to 498 s each on 8 vCPUs (AMD EPYC).", "CCSD(T) of a molecule or a capped cluster in a triple-zeta basis, with MP2 in a quadruple-zeta one, in PySCF, 5 runs (26 to 32 atoms): 522 to 3,296 s each on 16 vCPUs (AMD EPYC, Intel Xeon).", "CCSD(T) of a molecule or a capped cluster in a triple-zeta basis, with MP2 in a quadruple-zeta one, in PySCF, 2 runs (5 to 6 atoms): 8 to 12 s each on 8 vCPUs (AMD EPYC, Intel Xeon)."]}